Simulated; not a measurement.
{"formula": "Ba7Sn(BO3)6", "space_group": "R-3", "property": "lattice thermal conductivity", "of": {"temperature_K": 300}, "method": {"name": "the phonons' Boltzmann equation with three-phonon, four-phonon and isotope scattering, and wave-like tunnelling between branches, on forces from r²SCAN", "program": "The DFT code, phono3py 4.13 and FourPhonon 1.3, with our own scripts for the force constants", "known_error": "In our test of r²SCAN near 300 K on 44 crystals that are bonded in three dimensions, it lay typically 13% above single crystals' measured values and 50% above polycrystals', and one in ten was off by a factor of 2."}, "notes": ["The conductivity is a mean over directions, for the perfect lattice as it is at 0 K, whether or not that survives to this temperature.", "The force constants were fitted to the forces in 48 randomly displaced supercells, with Born charges found by perturbation theory with r²SCAN.", "The strongest bonds set the cubic forces' share, which says little of a loosely held atom.", "The carriers' medians are weighted by the heat that each mode carries, and that of the free path needn't be the product of the other two. These medians follow whichever modes still carry the heat, so more scattering can raise them.", "Branches are counted from the lowest at each wavevector.", "The phonons' mesh has 135 wavevectors, and a listed mode's share of the heat is that of all its equivalent wavevectors together. The modes nearest Γ also stand for the longer waves that the mesh misses, so their shares, and those of the lowest frequencies, depend on the mesh.", "Tunnelling between branches is in the conductivity, and is left out of the shares of the heat and of the medians.", "The grains' walls are taken to scatter every phonon. The values by axis within one grain have the bulk crystal's tunnelling.", "An element's sites are numbered in the order in which the structure lists them.", "Wavevectors q are in the reciprocal axes of the conventional cell.", "The values leave out spin–orbit coupling.", "The remaining notes are on the crystal's structure and ground state.", "The gap in r²SCAN is typically 20 to 30% too narrow, by our tests."], "values": {"conductivity_W_per_m_K": 1.2, "conductivity_by_axis_W_per_m_K": {"a": 1.2, "b": 1.2, "c": 1.3}, "isotopically_pure_conductivity_W_per_m_K": 1.2, "conductivity_in_100_nm_grains_W_per_m_K": 1.0, "conductivity_by_axis_within_one_100_nm_grain_W_per_m_K": {"a": 0.99, "b": 0.99, "c": 1.1}, "frequency_below_which_heat_is_carried_in_100_nm_grains_cm-1": {"50%": 41, "90%": 136}, "percent_of_heat_by_the_lowest_three_branches_in_100_nm_grains": 70, "lattice_thermal_diffusivity_mm2_per_s": 0.62, "isochoric_heat_capacity_MJ_per_m3_K": 1.94, "heat_carriers": {"median_free_path_nm": 21, "median_speed_km_per_s": 2.1, "median_lifetime_ps": 7.7, "percent_of_heat_capacity_that_carries_half_the_heat": 0.53}, "frequency_below_which_heat_is_carried_cm-1": {"50%": 37, "90%": 113}, "percent_of_heat_by_frequency_cm-1": {"0 to 25": 20, "25 to 50": 54, "50 to 75": 8, "75 to 100": 7, "100 to 125": 2, "125 to 150": 2, "150 to 175": 1, "175 to 200": 1, "200 to 225": 1, "over 225": 5}, "percent_of_heat_by_branch": {"1": 31, "2": 29, "3": 15, "4": 1, "5": 1, "6": 1, "7 to 96": 21}, "modes_that_carry_the_most_heat": [{"branch": 3, "at": "q = (1/3, 0, 0)", "equivalent_wavevectors": 6, "frequency_cm-1": 41, "speed_km_per_s": 3.6, "lifetime_ps": 7.0, "percent_of_heat": 7.9}, {"branch": 2, "at": "q = (1/3, 0, 0)", "equivalent_wavevectors": 6, "frequency_cm-1": 25, "speed_km_per_s": 2.5, "lifetime_ps": 15, "percent_of_heat": 7.8}, {"branch": 1, "at": "q = (0, 1/3, 1/5)", "equivalent_wavevectors": 6, "frequency_cm-1": 27, "speed_km_per_s": 2.1, "lifetime_ps": 22, "percent_of_heat": 6.8}, {"branch": 1, "at": "q = (1/3, 0, 0)", "equivalent_wavevectors": 6, "frequency_cm-1": 22, "speed_km_per_s": 2.2, "lifetime_ps": 16, "percent_of_heat": 6.6}, {"branch": 2, "at": "q = (0, 1/3, 1/5)", "equivalent_wavevectors": 6, "frequency_cm-1": 28, "speed_km_per_s": 2.1, "lifetime_ps": 18, "percent_of_heat": 5.4}, {"branch": 3, "at": "q = (0, 0, 1/5)", "equivalent_wavevectors": 2, "frequency_cm-1": 35, "speed_km_per_s": 4.6, "lifetime_ps": 10, "percent_of_heat": 4.4}, {"branch": 1, "at": "q = (1/3, 0, 1/5)", "equivalent_wavevectors": 6, "frequency_cm-1": 28, "speed_km_per_s": 2.1, "lifetime_ps": 14, "percent_of_heat": 4.2}, {"branch": 2, "at": "q = (1/3, 0, 1/5)", "equivalent_wavevectors": 6, "frequency_cm-1": 29, "speed_km_per_s": 2.2, "lifetime_ps": 9.3, "percent_of_heat": 3.2}], "heat_capacity_weighted_anharmonic_linewidth_percent_of_frequency": 3.3, "cubic_forces_at_classical_thermal_displacements_percent_of_harmonic": 14, "four_phonon_percent_of_heat_carrying_phonons_scattering": 13, "tunnelling_percent_of_conductivity": 26}, "structure": {"cell": {"a": 13.11, "c": 9.603}, "sites": [["Ba", "3a", 0, 0, 0], ["Ba", "18f", 0.0357, 0.4665, 0.3037], ["Sn", "3b", 0, 0, 0.5], ["B", "18f", 0.0571, 0.1913, 0.2518], ["O", "18f", 0.0067, 0.2537, 0.2021], ["O", "18f", 0.0315, 0.1494, 0.3907], ["O", "18f", 0.0383, 0.866, 0.1755]], "relaxed_in": "r²SCAN", "starting_structure": "a measured one from the Crystallography Open Database"}, "ground_state": {"method": "r²SCAN", "program": "dft", "energy_above_hull_meV_per_atom": 0, "magnetic_order": "none"}, "notes_on_the_results": {"notes": ["The conductivity would be 12% higher without four-phonon scattering, and unchanged in the relaxation-time approximation.", "Our own correction for the longest sound waves, which phono3py's mesh samples poorly, gives 16% of the conductivity.", "Tunnelling isn't calculated again for the mean values without four-phonon scattering, with one isotope of each element and in grains, but is held at 0.31 W/(m K).", "By the fitted force constants, the lowest optical mode at Γ is 60 cm⁻¹, moving the atoms mostly perpendicular to c, with 88% of its kinetic energy on Ba (56% on Ba2 and 32% on Ba1); and the lowest mode of the waves that double the cell, at q = (1/2, 0, 1/2), is 45 cm⁻¹, with 74% of its kinetic energy on Ba (74% on Ba2), 14% on O and 10% on Sn.", "A separate calculation of its harmonic spectrum, by frozen waves, found no imaginary mode at its own wavevectors."]}, "run_times": {"this_property": ["Drawing of randomly displaced supercells: 3 s on 4 vCPUs (AMD EPYC).", "r²SCAN single point, 52 runs: from 12 s (96 atoms, 2 k-points) to 69 s (160 atoms, 2×2×2 k-mesh) on 16 vCPUs (AMD EPYC), summing to 20 min.", "r²SCAN DFPT permittivity and Born charges with their ground state (32 atoms, 3×3×3 k-mesh, further k-points of its own for the field's response): 20 s on 16 vCPUs (AMD EPYC).", "phono3py and FourPhonon, phonon Boltzmann transport with three-phonon scattering and randomly sampled four-phonon processes, after a fit of force constants to given forces (32 atoms, 135 three-phonon q-points): 5.6 min on 16 vCPUs (Intel Xeon).", "Together these used 6.9 vCPU-hours."]}}